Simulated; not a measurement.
{"formula": "Sr2GeSe4", "space_group": "P2_1/m", "property": "electric field gradients and quadrupole couplings", "method": {"name": "r²SCAN+rVV10", "program": "dft", "known_error": "In our tests on 74 crystals, 83 quadrupole couplings of various elements lay typically 10% from the measured ones, and within 25% four times in five, though small ones can be far off."}, "notes": ["The gradients are for atoms at rest. Vzz is the tensor's principal value of largest size. A coupling is the size of eQVzz/h, for the isotope's tabulated quadrupole moment Q (Stone, IAEA, INDC(NDS)-0833, 2021). A site's number counts its element's sites in the structure's order.", "The remaining notes are on the crystal's structure and ground state.", "The gap in r²SCAN+rVV10 is typically 20 to 30% too narrow, by our tests."], "values": {"sites": {"Sr1": {"Vzz_1e21_V_per_m2": -3.74, "asymmetry": 0.72, "isotope": "87Sr", "quadrupole_coupling_size_MHz": 27.6, "highest_NQR_line_MHz": 4.39}, "Sr2": {"Vzz_1e21_V_per_m2": -2.42, "asymmetry": 0.53, "isotope": "87Sr", "quadrupole_coupling_size_MHz": 17.8, "highest_NQR_line_MHz": 2.9}, "Ge": {"Vzz_1e21_V_per_m2": 1.61, "asymmetry": 0.23, "Vzz_axis": "at 41° to its shortest bond (to Se)", "isotope": "73Ge", "quadrupole_coupling_size_MHz": 7.63, "highest_NQR_line_MHz": 1.27}, "Se1": {"Vzz_1e21_V_per_m2": 32.8, "asymmetry": 0.14}, "Se2": {"Vzz_1e21_V_per_m2": 34.1, "asymmetry": 0.03}, "Se3": {"Vzz_1e21_V_per_m2": 31.3, "asymmetry": 0.03}}}, "structure": {"cell": {"a": 7.002, "b": 6.978, "c": 8.461, "beta": 107.83}, "sites": [["Sr", "2e", 0.2304, 0.25, 0.0575], ["Sr", "2e", 0.2556, 0.25, 0.5638], ["Ge", "2e", 0.774, 0.25, 0.1969], ["Se", "2e", 0.5865, 0.25, 0.3847], ["Se", "2e", 0.5945, 0.25, 0.9132], ["Se", "4f", 0.0005, 0.0076, 0.7427]], "relaxed_in": "r²SCAN+rVV10", "starting_structure": "a calculated one from the Open Quantum Materials Database"}, "ground_state": {"method": "r²SCAN+rVV10", "program": "dft", "energy_above_hull_meV_per_atom": 13, "magnetic_order": "none"}, "notes_on_the_results": {"notes": ["By Löwdin's projections, Ge's p orbital along the axis of Vzz holds 0.76 electrons, and the two across it 0.77 each on average. These counts move charge from anions to cations, so they compare only between sites with like neighbours, and to about 0.03 electron. In our tests an imbalance of under 0.2 electron followed the gradient poorly.", "The remaining notes are on the crystal's structure and ground state.", "The crystal lies 13 meV per atom above another structure of this formula, a measured one (COD 1536638) in space group Ama2."]}, "run_times": {"this_property": ["r²SCAN+rVV10 single point with electric field gradients (14 atoms, 96 k-points): 13 s on 16 vCPUs (Intel Xeon).", "r²SCAN+rVV10 single point (14 atoms, 96 k-points): 23 s on 16 vCPUs (AMD EPYC).", "Together these used 9.6 vCPU-minutes."]}}